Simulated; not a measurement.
{"material": "amorphous SiO₂/largely crystalline HfO₂ with an oxide layer of 75% Sn and 25% Ce", "family": "dipole layers between amorphous silica and largely crystalline hafnia", "design": {"dopant": "Sn", "codopant": "Ce", "share": 25}, "added_cations_1e14_per_cm2": {"Ce": 1.81, "Sn": 5.44}, "method": "Learned potentials made this structure. NEP89 quenched the two films, and PET-MAD relaxed them, and then, with every mass set to 25 u, melted the middle of the stack at 5000 K, held it at 3200 K for 4.5 ps, cooled it to 1400 K in 9 ps and then to 100 K, and relaxed it. r²SCAN at 500 eV (PAW, Γ point, dipole correction) then relaxed it for up to 12 steps, towards 0.12 eV/Å. Atoms tagged 0 stayed where the potentials put them, and those tagged 2 moved as one body. The undoped stacks' and crystalline oxides' values were calculated beforehand in the DFT code, with the same PAW files. A threshold shift is the vacuum step of a blank, which is the same stack with a layer of HfO₂, less this stack's.", "check_against_measurements": "This method missed its check: for six elements, differences between mean shifts were 0.32 V off, where 0.25 was allowed and predicting no change gives 0.44. That supports a large change's direction, and not its size. The other quantities are unchecked. No measured shift was compared for Ce. No measured shift was compared for Sn.", "limits": "There is no silicon channel, gate metal or fixed charge, and the layer was put at the interface by hand. The potentials have no explicit long-range electrostatics. PET-MAD's energies favour large dipoles more than r²SCAN's do, so it probably exaggerates differences between layers. The slab's free faces can set its gap. The melt's height is fixed by an assumed volume for each oxide, which the added thickness mostly repeats.", "note": "This is one small glass. Its step scatters from glass to glass by 0.6 to 1.2 V, depending on the layer, so only the mean of many is a prediction. A state's shares are as the DFT code divides it among the atoms, and another division would give other shares.", "zero_of_the_shifts": "The blank only adds HfO₂ to HfO₂, which should shift nothing, yet its vacuum step lies 0.26 ± 0.05 V from that of the stack with no layer, for an unknown cause. So the zero of these shifts is unsure by about that much, and those from the blank were mostly more negative than the measured ones. This layer's mean shift is negative from the blank and positive from the stack with no layer, so the calculation doesn't show which way it moves a threshold.", "threshold_shift_of_all_cells_V": {"mean": -0.17, "standard_error": 0.061, "cells": 120, "mean_from_the_stack_with_no_layer": 0.108}, "r2SCAN": {"vacuum_step_hafnia_less_silica_eV": -1.888, "slab_gap_eV": 1.437, "highest_filled_state_shares": {"O": 0.95, "Si": 0.03, "Hf": 0.01, "Sn": 0.01, "Ce": 0.01}, "lowest_empty_state_shares": {"O": 0.05, "Si": 0.0, "Hf": 0.0, "Sn": 0.0, "Ce": 0.94}, "threshold_shift_V": 0.598, "largest_force_left_eV_per_angstrom": 1.823, "dopants": {"Ce": {"effective_coordination_number": 5.95, "oxygen_bond_angstrom": 2.247, "share_of_its_oxygens_on_Si": 0.0, "share_of_its_oxygens_on_Hf": 1.0}, "Sn": {"effective_coordination_number": 5.03, "oxygen_bond_angstrom": 2.038, "share_of_its_oxygens_on_Si": 0.4, "share_of_its_oxygens_on_Hf": 0.6}}, "Si_O_Si_bridges": 43, "oxygens_on_one_Si": 10, "O_O_bonds": 0}, "structure_from_the_learned_potentials": {"cell_angstrom": [10.5, 10.5, 29.0], "elements": "O O O Si O Si Si Si Si O O O Si O O Si O O Si O Si O O Si O Si O Si O Si O O O O O Si O O Si O Si O O O O O O Si O O O O O O O Si O Si Si Si Si O Si O O O O O Si O O O O Hf O Hf Hf O O O O O O O O O Hf Hf O O O Hf O Hf O O O O Hf O Hf O O O Hf O Hf Hf O O O O Hf Hf Hf O Hf Hf O Hf O O O Hf Hf Hf O O O Hf O Hf O O O O O O O O Hf O O O Sn O O O O Ce O O O Sn Sn Sn O O Sn O O O O O O Sn Ce O", "tags": "101001111001011111000011000010001111110101010010000100011110101101010100221221221222211121211122222122112111212212211112111122121221112121111222111111111111111111111111", "positions_angstrom": [[2.998, 5.242, 9.86], [8.64, 5.703, 7.444], [2.381, 9.856, 9.033], [5.654, 4.928, 6.634], [6.681, 10.021, 8.743], [5.97, 0.96, 9.077], [10.187, 2.943, 13.298], [3.946, 6.278, 10.657], [1.624, 4.807, 9.153], [6.353, 4.644, 8.08], [8.553, 8.902, 7.325], [0.758, 2.237, 12.339], [1.719, 0.686, 8.425], [4.142, 6.508, 17.523], [7.303, 6.309, 11.686], [10.19, 9.135, 10.86], [4.666, 0.488, 9.927], [0.588, 10.286, 11.544], [2.967, 1.622, 5.856], [2.766, 3.223, 5.544], [8.082, 9.222, 8.823], [2.188, 3.916, 7.913], [7.72, 7.765, 9.468], [1.309, 1.194, 11.278], [8.873, 7.211, 5.296], [7.969, 4.474, 8.29], [9.904, 9.843, 5.284], [2.728, 4.519, 6.498], [7.867, 1.274, 12.297], [0.227, 0.651, 5.826], [0.451, 7.987, 6.666], [4.494, 1.259, 5.362], [6.558, 3.692, 12.385], [9.2, 9.879, 9.772], [8.503, 4.533, 9.801], [2.224, 8.293, 9.338], [1.222, 1.564, 9.685], [5.379, 6.691, 9.98], [8.563, 2.838, 5.903], [2.844, 1.152, 11.652], [8.208, 5.837, 5.873], [6.721, 2.03, 10.08], [2.876, 1.287, 7.45], [5.297, 1.504, 12.254], [8.455, 3.114, 7.516], [5.592, 3.574, 5.768], [10.071, 5.994, 11.637], [9.53, 8.482, 6.112], [0.432, 0.506, 7.441], [6.58, 5.996, 5.826], [1.726, 0.815, 5.163], [0.684, 8.205, 9.936], [4.114, 5.325, 6.76], [0.811, 6.047, 8.452], [7.326, 1.817, 5.487], [6.69, 7.384, 10.637], [4.231, 9.641, 12.38], [4.277, 0.517, 11.519], [5.545, 8.853, 12.942], [1.43, 6.865, 7.2], [6.656, 2.228, 11.747], [1.761, 5.754, 6.049], [9.701, 4.606, 10.917], [0.561, 4.124, 10.144], [8.563, 4.352, 5.217], [5.241, 7.445, 13.631], [5.712, 1.647, 7.601], [3.133, 7.701, 10.53], [5.797, 2.002, 6.03], [9.325, 8.535, 12.087], [2.737, 7.598, 7.83], [9.898, 2.016, 5.522], [8.212, 3.084, 22.023], [9.686, 10.083, 23.408], [7.541, 6.082, 14.223], [9.688, 3.083, 23.408], [1.849, 8.332, 22.305], [6.734, 8.362, 20.255], [0.482, 4.831, 23.775], [2.962, 6.582, 22.02], [1.716, 4.656, 20.164], [5.683, 6.584, 21.826], [8.541, 1.334, 23.836], [3.29, 4.833, 23.834], [8.21, 6.586, 22.024], [3.962, 9.708, 17.02], [5.562, 3.038, 19.614], [2.762, 8.366, 18.164], [0.481, 8.333, 23.778], [4.41, 1.261, 19.201], [5.682, 10.083, 21.827], [5.703, 10.105, 19.713], [1.89, 10.209, 18.314], [0.169, 6.791, 19.713], [0.435, 3.082, 21.82], [5.73, 1.332, 23.783], [2.964, 3.083, 22.02], [8.541, 8.335, 23.837], [4.436, 3.082, 23.41], [4.604, 1.436, 16.086], [7.099, 1.334, 22.312], [3.288, 1.334, 23.833], [6.708, 6.528, 18.154], [9.825, 9.862, 17.818], [7.1, 4.834, 22.31], [4.362, 8.447, 19.455], [5.495, 6.718, 19.683], [0.338, 10.087, 19.696], [0.433, 10.082, 21.821], [6.898, 4.722, 20.122], [0.433, 6.583, 21.821], [8.542, 4.836, 23.835], [9.914, 8.294, 16.422], [7.097, 8.334, 22.313], [1.851, 4.831, 22.305], [1.496, 1.357, 20.286], [2.899, 4.879, 18.387], [3.092, 1.17, 17.49], [6.927, 2.802, 18.049], [4.433, 10.082, 23.411], [1.692, 8.424, 20.128], [10.116, 7.151, 14.688], [1.937, 2.985, 18.211], [5.809, 3.095, 16.243], [1.85, 1.333, 22.304], [9.686, 6.583, 23.408], [9.689, 8.433, 20.01], [5.73, 4.832, 23.78], [1.862, 4.96, 16.441], [4.433, 6.582, 23.41], [5.685, 3.082, 21.826], [5.723, 10.092, 16.123], [9.73, 4.86, 19.74], [6.682, 10.282, 17.915], [3.288, 8.333, 23.832], [1.77, 1.568, 16.027], [0.481, 1.334, 23.776], [7.093, 1.421, 15.692], [9.597, 1.358, 19.49], [6.764, 1.33, 20.24], [0.476, 3.014, 19.667], [2.961, 10.083, 22.02], [8.21, 10.084, 22.024], [5.729, 8.333, 23.785], [8.952, 6.817, 13.042], [1.392, 8.151, 16.442], [1.803, 6.593, 18.528], [4.492, 3.537, 17.68], [9.835, 3.151, 17.486], [8.524, 1.065, 17.662], [0.392, 4.014, 14.319], [4.394, 4.923, 19.8], [6.282, 9.903, 14.012], [5.797, 6.34, 16.236], [1.765, 6.522, 14.933], [5.927, 5.47, 13.106], [8.804, 9.776, 15.443], [6.182, 8.206, 16.101], [0.861, 3.268, 16.142], [9.521, 1.928, 14.373], [9.586, 6.807, 17.771], [7.133, 4.734, 16.418], [9.258, 3.675, 12.177], [4.228, 5.571, 12.061], [6.421, 8.705, 11.562], [8.098, 0.536, 14.095], [8.249, 4.944, 18.232], [5.134, 4.796, 14.974]]}, "structure_after_r2SCAN": {"cell_angstrom": [10.5, 10.5, 29.0], "elements": "O O O Si O Si Si Si Si O O O Si O O Si O O Si O Si O O Si O Si O Si O Si O O O O O Si O O Si O Si O O O O O O Si O O O O O O O Si O Si Si Si Si O Si O O O O O Si O O O O Hf O Hf Hf O O O O O O O O O Hf Hf O O O Hf O Hf O O O O Hf O Hf O O O Hf O Hf Hf O O O O Hf Hf Hf O Hf Hf O Hf O O O Hf Hf Hf O O O Hf O Hf O O O O O O O O Hf O O O Sn O O O O Ce O O O Sn Sn Sn O O Sn O O O O O O Sn Ce O", "tags": "101001111001011111000011000010001111110101010010000100011110101101010100221221221222211121211122222122112111212212211112111122121221112121111222111111111111111111111111", "positions_angstrom": [[2.93, 5.208, 9.924], [8.64, 5.703, 7.444], [2.416, 9.871, 9.019], [5.654, 4.928, 6.634], [6.681, 10.021, 8.743], [5.951, 0.942, 9.045], [10.427, 3.056, 13.213], [3.947, 6.248, 10.602], [1.605, 4.792, 9.127], [6.353, 4.644, 8.08], [8.553, 8.902, 7.325], [1.085, 2.53, 12.248], [1.719, 0.686, 8.425], [4.901, 6.281, 17.291], [7.337, 6.299, 11.551], [10.214, 9.291, 10.844], [4.691, 0.451, 9.961], [0.44, 10.543, 11.596], [2.967, 1.622, 5.856], [2.766, 3.223, 5.544], [8.082, 9.222, 8.823], [2.188, 3.916, 7.913], [7.757, 7.724, 9.377], [1.415, 1.297, 11.283], [8.873, 7.211, 5.296], [7.969, 4.474, 8.29], [9.904, 9.843, 5.284], [2.728, 4.519, 6.498], [8.059, 1.329, 12.106], [0.227, 0.651, 5.826], [0.451, 7.987, 6.666], [4.494, 1.259, 5.362], [6.698, 3.657, 12.258], [9.194, 9.922, 9.742], [8.446, 4.468, 9.82], [2.262, 8.314, 9.331], [1.318, 1.594, 9.692], [5.37, 6.567, 9.848], [8.563, 2.838, 5.903], [2.892, 0.995, 11.717], [8.208, 5.837, 5.873], [6.73, 2.022, 10.001], [2.876, 1.287, 7.45], [5.423, 1.462, 12.245], [8.455, 3.114, 7.516], [5.592, 3.574, 5.768], [10.084, 6.108, 11.325], [9.53, 8.482, 6.112], [0.432, 0.506, 7.441], [6.58, 5.996, 5.826], [1.726, 0.815, 5.163], [0.751, 8.33, 10.035], [4.114, 5.325, 6.76], [0.811, 6.047, 8.452], [7.326, 1.817, 5.487], [6.67, 7.301, 10.454], [4.366, 9.617, 12.474], [4.363, 0.461, 11.559], [5.709, 8.775, 12.801], [1.43, 6.865, 7.2], [6.747, 2.188, 11.64], [1.761, 5.754, 6.049], [9.719, 4.635, 10.813], [0.511, 4.055, 10.037], [8.563, 4.352, 5.217], [5.478, 7.388, 13.57], [5.712, 1.647, 7.601], [3.197, 7.701, 10.496], [5.797, 2.002, 6.03], [9.308, 8.701, 12.076], [2.737, 7.598, 7.83], [9.898, 2.016, 5.522], [8.925, 2.783, 21.58], [10.399, 9.782, 22.964], [7.741, 6.021, 14.014], [10.401, 2.782, 22.965], [2.562, 8.031, 21.861], [7.404, 8.08, 19.8], [1.195, 4.53, 23.332], [3.675, 6.282, 21.577], [2.407, 4.387, 19.706], [6.396, 6.284, 21.383], [9.254, 1.033, 23.393], [4.003, 4.532, 23.391], [8.923, 6.285, 21.581], [4.591, 9.375, 16.667], [6.186, 2.813, 19.248], [3.474, 8.021, 17.806], [1.194, 8.032, 23.335], [5.044, 0.982, 18.818], [6.395, 9.782, 21.384], [6.282, 9.799, 19.334], [2.478, 9.806, 17.87], [0.922, 6.417, 19.299], [1.148, 2.781, 21.377], [6.443, 1.031, 23.34], [3.677, 2.782, 21.576], [9.254, 8.034, 23.393], [5.149, 2.781, 22.967], [5.165, 1.191, 15.846], [7.812, 1.033, 21.868], [4.002, 1.033, 23.39], [7.48, 6.243, 17.751], [10.382, 9.764, 17.394], [7.814, 4.533, 21.867], [4.988, 8.165, 19.127], [6.216, 6.452, 19.256], [0.997, 9.746, 19.265], [1.146, 9.781, 21.378], [7.568, 4.421, 19.687], [1.146, 6.282, 21.378], [9.255, 4.534, 23.392], [10.256, 8.32, 16.058], [7.81, 8.033, 21.87], [2.564, 4.53, 21.861], [2.259, 1.054, 19.791], [3.642, 4.596, 18.03], [3.695, 0.807, 17.179], [7.499, 2.596, 17.666], [5.146, 9.781, 22.968], [2.382, 8.041, 19.697], [10.433, 6.98, 14.236], [2.618, 2.699, 17.748], [6.369, 2.872, 15.839], [2.563, 1.032, 21.861], [10.399, 6.282, 22.964], [10.377, 8.023, 19.274], [6.443, 4.531, 23.337], [2.559, 4.527, 15.957], [5.146, 6.28, 22.967], [6.398, 2.781, 21.383], [6.344, 9.858, 15.787], [10.424, 4.575, 19.306], [7.292, 9.989, 17.584], [4.001, 8.032, 23.389], [2.362, 1.153, 15.628], [1.194, 1.033, 23.332], [7.635, 1.145, 15.4], [10.3, 1.043, 19.308], [7.498, 1.03, 19.739], [1.159, 2.692, 19.272], [3.674, 9.782, 21.577], [8.923, 9.783, 21.58], [6.442, 8.032, 23.342], [9.027, 6.862, 12.778], [1.748, 7.891, 15.893], [2.409, 6.264, 17.899], [5.174, 3.356, 17.359], [10.498, 2.772, 17.265], [8.943, 0.907, 17.67], [0.575, 4.031, 14.429], [5.051, 4.656, 19.494], [6.711, 9.744, 13.713], [6.579, 6.148, 15.879], [1.21, 5.931, 15.488], [6.025, 5.415, 12.931], [9.372, 9.51, 14.817], [7.056, 8.024, 15.842], [1.438, 2.794, 15.88], [9.928, 1.839, 14.134], [10.38, 6.252, 16.917], [7.808, 4.378, 15.96], [9.437, 3.853, 12.235], [4.279, 5.584, 12.022], [6.362, 8.633, 11.321], [8.565, 0.393, 13.709], [8.899, 4.572, 17.811], [5.563, 4.65, 14.811]]}, "run_times": ["melt and quench of 2 cells with the learned potential PET-MAD, 64 runs (168 atoms): 2,030 to 7,468 s each on 4 vCPUs (AMD EPYC, Intel Xeon).", "r²SCAN relaxation, 128 runs (168 atoms): 374 to 7,427 s each on 16 vCPUs (AMD EPYC, Intel Xeon).", "HSE06 single point, 3 runs (168 atoms): 549 to 1,929 s each on 16 vCPUs (AMD EPYC, Intel Xeon)."]}